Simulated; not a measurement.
{"formula": "AgGaS2", "space_group": "I-42d", "property": "lattice thermal conductivity", "of": {"temperature_K": 300}, "method": {"name": "the phonons' Boltzmann equation with three-phonon, four-phonon and isotope scattering, and wave-like tunnelling between branches, on forces from r²SCAN", "program": "The DFT code, phono3py 4.13 and FourPhonon 1.3, with our own scripts for the force constants", "known_error": "In our test of r²SCAN near 300 K on 44 crystals that are bonded in three dimensions, it lay typically 13% above single crystals' measured values and 50% above polycrystals', and one in ten was off by a factor of 2."}, "notes": ["The conductivity is a mean over directions, for the perfect lattice as it is at 0 K, whether or not that survives to this temperature.", "The force constants were fitted to the forces in 140 randomly displaced supercells, with Born charges found by perturbation theory with r²SCAN.", "The strongest bonds set the cubic forces' share, which says little of a loosely held atom.", "The carriers' medians are weighted by the heat that each mode carries, and that of the free path needn't be the product of the other two. These medians follow whichever modes still carry the heat, so more scattering can raise them.", "Branches are counted from the lowest at each wavevector.", "The phonons' mesh has 1,210 wavevectors, and a listed mode's share of the heat is that of all its equivalent wavevectors together. The modes nearest Γ also stand for the longer waves that the mesh misses, so their shares, and those of the lowest frequencies, depend on the mesh. The four-phonon rates are sampled at random, so the lifetime and share of a mode that is scattered mostly that way can be far off.", "Tunnelling between branches is in the conductivity, and is left out of the shares of the heat and of the medians.", "The grains' walls are taken to scatter every phonon. The values by axis within one grain have the bulk crystal's tunnelling.", "Wavevectors q are in the reciprocal axes of the conventional cell.", "The remaining notes are on the crystal's structure and ground state.", "r²SCAN puts Cu's and Ag's filled d levels too high, so such a compound's gap is typically 0.6 to 1.1 eV too narrow, and can close."], "values": {"conductivity_W_per_m_K": 1.0, "conductivity_by_axis_W_per_m_K": {"a": 1.1, "b": 1.1, "c": 0.95}, "isotopically_pure_conductivity_W_per_m_K": 1.1, "conductivity_in_100_nm_grains_W_per_m_K": 0.8, "conductivity_by_axis_within_one_100_nm_grain_W_per_m_K": {"a": 0.83, "b": 0.83, "c": 0.75}, "frequency_below_which_heat_is_carried_in_100_nm_grains_cm-1": {"50%": 42, "90%": 127}, "percent_of_heat_by_the_lowest_three_branches_in_100_nm_grains": 54, "lattice_thermal_diffusivity_mm2_per_s": 0.6, "isochoric_heat_capacity_MJ_per_m3_K": 1.75, "heat_carriers": {"median_free_path_nm": 13, "median_speed_km_per_s": 1.6, "median_lifetime_ps": 7.5, "percent_of_heat_capacity_that_carries_half_the_heat": 0.79}, "frequency_below_which_heat_is_carried_cm-1": {"50%": 32, "90%": 117}, "percent_of_heat_by_frequency_cm-1": {"0 to 20": 24, "20 to 40": 36, "40 to 60": 17, "60 to 80": 5, "80 to 100": 2, "100 to 120": 7, "120 to 140": 2, "140 to 160": 1, "160 to 180": 1, "over 180": 5}, "percent_of_heat_by_branch": {"1": 22, "2": 26, "3": 16, "4": 4, "5": 7, "6": 4, "7 to 24": 20}, "modes_that_carry_the_most_heat": [{"branch": 2, "at": "q = (1/11, 0, 0)", "equivalent_wavevectors": 4, "frequency_cm-1": 12, "speed_km_per_s": 2.3, "lifetime_ps": 140, "percent_of_heat": 10.4}, {"branch": 3, "at": "q = (1/11, 0, 0)", "equivalent_wavevectors": 4, "frequency_cm-1": 23, "speed_km_per_s": 4.3, "lifetime_ps": 20, "percent_of_heat": 5.2}, {"branch": 3, "at": "q = (0, 0, 1/5)", "equivalent_wavevectors": 2, "frequency_cm-1": 26, "speed_km_per_s": 3.7, "lifetime_ps": 40, "percent_of_heat": 5.1}, {"branch": 1, "at": "q = (1/11, 0, 1/5)", "equivalent_wavevectors": 8, "frequency_cm-1": 13, "speed_km_per_s": 1.6, "lifetime_ps": 50, "percent_of_heat": 3.7}, {"branch": 1, "at": "q = (1/11, 1/11, 1/5)", "equivalent_wavevectors": 8, "frequency_cm-1": 17, "speed_km_per_s": 1.6, "lifetime_ps": 43, "percent_of_heat": 2.8}, {"branch": 2, "at": "q = (2/11, 0, 0)", "equivalent_wavevectors": 4, "frequency_cm-1": 24, "speed_km_per_s": 2.1, "lifetime_ps": 49, "percent_of_heat": 2.4}, {"branch": 1, "at": "q = (1/11, 0, 0)", "equivalent_wavevectors": 4, "frequency_cm-1": 11, "speed_km_per_s": 2.0, "lifetime_ps": 32, "percent_of_heat": 1.9}, {"branch": 2, "at": "q = (2/11, 1/11, 1/5)", "equivalent_wavevectors": 16, "frequency_cm-1": 26, "speed_km_per_s": 2.0, "lifetime_ps": 11, "percent_of_heat": 1.7}], "heat_capacity_weighted_anharmonic_linewidth_percent_of_frequency": 3.6, "cubic_forces_at_classical_thermal_displacements_percent_of_harmonic": 22, "four_phonon_percent_of_heat_carrying_phonons_scattering": 33, "tunnelling_percent_of_conductivity": 12}, "measured": ["The measured thermal conductivity of the lattice is 1.4 W/(m K), along c (quoted by Kurus et al., 2021).", "The measured thermal conductivity of the lattice is 1.5 W/(m K), in the basal plane (quoted by Kurus et al., 2021).", "Defects scatter too, so a real sample's value tends to lie below a perfect crystal's.", "Measured: thermal conductivity 1.4 W/(m K) (chalcopyrite).", "Measured: thermal conductivity 1.5 W/(m K) (in the basal plane, 300 K).", "Measured: thermal conductivity 1.4 W/(m K) (along c, 300 K).", "Measured: thermal conductivity 0.015 W/(cm K) (chalcopyrite).", "Measured: thermal conductivity 1.5 W/(m K) (in the basal plane, 293 K).", "Measured: thermal conductivity 1.4 W/(m K) (along c, 293 K)."], "structure": {"cell": {"a": 5.756, "c": 10.391}, "sites": [["Ag", "4a", 0, 0, 0], ["Ga", "4b", 0, 0, 0.5], ["S", "8d", 0.2893, 0.25, 0.125]], "relaxed_in": "r²SCAN", "starting_structure": "a measured one from the Crystallography Open Database"}, "ground_state": {"method": "r²SCAN", "program": "dft", "energy_above_hull_meV_per_atom": 0, "magnetic_order": "none"}, "notes_on_the_results": {"notes": ["The conductivity would be 54% higher without four-phonon scattering, and unchanged in the relaxation-time approximation.", "Our own correction for the longest sound waves, which phono3py's mesh samples poorly, gives 12% of the conductivity.", "Tunnelling isn't calculated again for the mean values without four-phonon scattering, with one isotope of each element and in grains, but is held at 0.12 W/(m K).", "By the fitted force constants, the lowest optical mode at Γ is 35 cm⁻¹, moving the atoms mostly perpendicular to c, with 82% of its kinetic energy on Ag and 13% on S; and the lowest mode of the waves that double the cell, at q = (1/2, 0, 1/2), is 33 cm⁻¹, with 69% of its kinetic energy on Ag, 16% on S and 15% on Ga. Under 40 cm⁻¹ the fit can be off by tens of cm⁻¹, and can hide a weak instability.", "A separate calculation of its harmonic spectrum, by frozen waves, found no imaginary mode at its own wavevectors."]}, "run_times": {"this_property": ["Drawing of randomly displaced supercells: 2 s on 4 vCPUs (AMD EPYC).", "r²SCAN single point, 62 runs: from 7 s (40 atoms, 9 k-points) to 18 s (40 atoms, 12 k-points) on 16 vCPUs, summing to 11 min.", "r²SCAN single point, 82 runs: from 11 s (24 atoms, 12 k-points) to 31 s (32 atoms, 12 k-points) on 4 vCPUs (AMD EPYC), summing to 27 min.", "r²SCAN DFPT permittivity and Born charges with their ground state (8 atoms, 5×5×5 k-mesh, further k-points of its own for the field's response): 19 s on 16 vCPUs (AMD EPYC).", "phono3py and FourPhonon, phonon Boltzmann transport with three-phonon scattering and randomly sampled four-phonon processes, after a fit of force constants to given forces (8 atoms, 1,210 three-phonon q-points): 2.4 min on 16 vCPUs (AMD EPYC).", "Together these used 5.4 vCPU-hours."]}}